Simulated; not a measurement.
{"formula": "In15SnO24", "space_group": "R-3", "property": "electric field gradients and quadrupole couplings", "method": {"name": "r²SCAN", "program": "dft", "known_error": "In our tests on 74 crystals, 83 quadrupole couplings of various elements lay typically 10% from the measured ones, and within 25% four times in five, though small ones can be far off."}, "notes": ["The gradients are for atoms at rest. Vzz is the tensor's principal value of largest size. A coupling is the size of eQVzz/h, for the isotope's tabulated quadrupole moment Q (Stone, IAEA, INDC(NDS)-0833, 2021). A site's number counts its element's sites in the structure's order.", "Spin–orbit coupling is left out, which can move the gradients at and beside In and Sn. In our tests it moved some heavy elements' by next to nothing, and Bi's in Bi₂Se₃ by over half."], "caution": "Some of these results are doubtful; see the notes after them.", "values": {"sites": {"In1": {"Vzz_1e21_V_per_m2": 8.52, "asymmetry": 0.22, "Vzz_axis": "at 68° to its shortest bond (to O)", "isotope": "115In", "quadrupole_coupling_size_MHz": 159, "highest_NQR_line_MHz": 26.4}, "In2": {"Vzz_1e21_V_per_m2": 7.22, "asymmetry": 0.8, "Vzz_axis": "at 85° to its shortest bond (to O)", "isotope": "115In", "quadrupole_coupling_size_MHz": 135, "highest_NQR_line_MHz": 21.3}, "In3": {"Vzz_1e21_V_per_m2": -6.32, "asymmetry": 0.83, "Vzz_axis": "at 30° to its shortest bond (to O)", "isotope": "115In", "quadrupole_coupling_size_MHz": 118, "highest_NQR_line_MHz": 18.5}, "Sn": {"Vzz_1e21_V_per_m2": 7.29, "asymmetry": 0.0}, "O1": {"Vzz_1e21_V_per_m2": -2.16, "asymmetry": 0.18, "isotope": "17O", "quadrupole_coupling_size_MHz": 1.34, "highest_NQR_line_MHz": 0.399}, "O2": {"Vzz_1e21_V_per_m2": -2.12, "asymmetry": 0.63, "isotope": "17O", "quadrupole_coupling_size_MHz": 1.31, "highest_NQR_line_MHz": 0.369}, "O3": {"Vzz_1e21_V_per_m2": -2.49, "asymmetry": 0.39, "isotope": "17O", "quadrupole_coupling_size_MHz": 1.54, "highest_NQR_line_MHz": 0.45}, "O4": {"Vzz_1e21_V_per_m2": 3.8, "asymmetry": 0.83, "isotope": "17O", "quadrupole_coupling_size_MHz": 2.35, "highest_NQR_line_MHz": 0.64}}}, "structure": {"cell": {"a": 14.375, "c": 8.834}, "sites": [["In", "9d", 0.5, 0, 0.5], ["In", "18f", 0.0122, 0.2398, 0.5218], ["In", "18f", 0.0716, 0.8944, 0.1439], ["Sn", "3b", 0, 0, 0.5], ["O", "18f", 0.0009, 0.7297, 0.2379], ["O", "18f", 0.0105, 0.5277, 0.2531], ["O", "18f", 0.0635, 0.8987, 0.8921], ["O", "18f", 0.0701, 0.1468, 0.3836]], "relaxed_in": "r²SCAN", "starting_structure": "a calculated one from the Materials Project"}, "ground_state": {"method": "r²SCAN", "program": "dft", "energy_above_hull_meV_per_atom": 3, "magnetic_order": "none"}, "notes_on_the_results": {"notes": ["By Löwdin's projections, In1's p orbital along the axis of Vzz holds 0.36 electrons, and the two across it 0.39 each on average; In2's p orbital along the axis of Vzz holds 0.37 electrons, and the two across it 0.39 each on average; In3's p orbital along the axis of Vzz holds 0.40 electrons, and the two across it 0.38 each on average. These counts move charge from anions to cations, so they compare only between sites with like neighbours, and to about 0.03 electron. In our tests an imbalance of under 0.2 electron followed the gradient poorly.", "At Sn, O1, O2, O3 and O4, a coarser mesh of k-points may change the gradient by up to a quarter, or by 0.04 × 10²¹ V/m² where it is small.", "Where the asymmetry is near 1, Vzz's sign and axis say little.", "The remaining notes are on the crystal's structure and ground state.", "The ground state's Fermi level lies about 1.7 eV above a gap of about 1.5 eV, with 1 electron between them for every 40 atoms."]}, "run_times": {"this_property": ["r²SCAN single point with electric field gradients, 2 runs (40 atoms): 17 s (5×5×5 k-mesh) and 28 s (6×6×6 k-mesh) on 16 vCPUs (AMD EPYC).", "r²SCAN single point (40 atoms, 6×6×6 k-mesh): 51 s on 16 vCPUs (AMD EPYC).", "Together these used 26 vCPU-minutes."]}}